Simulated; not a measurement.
{"formula": "HfFe2Al5", "space_group": "I4/mmm", "property": "electric field gradients and quadrupole couplings", "method": {"name": "r²SCAN", "program": "dft", "known_error": "In our tests on 74 crystals, none a known magnet or with a U, 83 quadrupole couplings lay typically 10% from the measured ones, but small ones can be far off, and in four salts with nearly degenerate d orbitals Fe's Mössbauer splittings were mostly 1.6 to 3 times too large."}, "notes": ["The gradients are for atoms at rest. Vzz is the tensor's principal value of largest size. A coupling is the size of eQVzz/h, for the isotope's tabulated quadrupole moment Q (Stone, IAEA, INDC(NDS)-0833, 2021). A site's number counts its element's sites in the structure's order.", "Spin–orbit coupling is left out, which can move the gradients at and beside Hf. In our tests it moved some heavy elements' by next to nothing, and Bi's in Bi₂Se₃ by over half.", "The gradients are those of the magnetic state, whose order, uneven filling of the orbitals or slight distortion can give a site a gradient or an asymmetry that the structure's symmetry forbids. Where it makes a site's atoms differ, the largest is given. An NQR line leaves out the hyperfine field of that order, which would split it.", "The remaining notes are on the crystal's structure and ground state.", "r²SCAN puts the magnetic metals Cr, Fe and Co too low in energy beside many of their compounds, so one that has been made can seem unstable, most of all where that element is among its competing phases.", "r²SCAN can give a metal moments that are too large, or that the real one lacks, and can choose the wrong order."], "caution": "Some of these results are doubtful; see the notes after them.", "structure": {"cell": {"a": 3.922, "c": 15.332}, "sites": [["Hf", "2a", 0, 0, 0], ["Fe", "4e", 0, 0, 0.2456], ["Al", "2b", 0, 0, 0.5], ["Al", "8g", 0, 0.5, 0.1393]], "relaxed_in": "r²SCAN", "starting_structure": "a calculated one from the Alexandria database"}, "values": {"sites": {"Hf": {"Vzz_1e21_V_per_m2": 0.78, "asymmetry": 0.0, "isotope": "177Hf", "quadrupole_coupling_size_MHz": 63.7, "highest_NQR_line_MHz": 13.7}, "Fe": {"Vzz_1e21_V_per_m2": -0.35, "asymmetry": 0.0}, "Al1": {"Vzz_1e21_V_per_m2": 3.3, "asymmetry": 0.0, "Vzz_axis": "along c", "isotope": "27Al", "quadrupole_coupling_size_MHz": 11.7, "highest_NQR_line_MHz": 3.51}, "Al2": {"Vzz_1e21_V_per_m2": 1.37, "asymmetry": 0.17, "Vzz_axis": "at right angles to c", "isotope": "27Al", "quadrupole_coupling_size_MHz": 4.84, "highest_NQR_line_MHz": 1.44}}}, "ground_state": {"method": "r²SCAN", "program": "dft", "energy_above_hull_meV_per_atom": 70, "magnetic_order": "ferromagnetic", "kind_of_order_is_decided_in_this_method": false}, "notes_on_the_results": {"notes": ["By Löwdin's projections, Al1's p orbital along the axis of Vzz holds 0.58 electrons, and the two across it 0.77 each on average; Al2's p orbital along the axis of Vzz holds 0.73 electrons, and the two across it 0.82 each on average. These counts move charge from anions to cations, so they compare only between sites with like neighbours, and to about 0.03 electron. In our tests an imbalance of under 0.2 electron followed the gradient poorly.", "At Hf and Fe, a coarser mesh of k-points may change the gradient by up to a quarter, or by 0.04 × 10²¹ V/m² where it is small.", "The remaining notes are on the crystal's structure and ground state.", "The magnetic order is undecided, since the lowest states are too close to rank with confidence."]}, "run_times": {"this_property": ["r²SCAN single point with electric field gradients, 2 runs (8 atoms, spin-polarised): 33 s (1,728 k-points) and 66 s (3,456 k-points) on 16 vCPUs (AMD EPYC).", "r²SCAN single point (8 atoms, 1,152 k-points, spin-polarised): 29 s on 16 vCPUs (AMD EPYC).", "Together these used 34 vCPU-minutes."]}}